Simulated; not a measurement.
{"formula": "La12Co6Ga", "space_group": "Im-3", "property": "magnetic ordering temperature, exchange couplings and magnons", "method": {"name": "r²SCAN linear response, with a classical Monte Carlo", "program": "The DFT code and UppASD 6.0.2"}, "notes": ["The spins are turned slightly, with all the electrons free to relax, and the energy is mapped on E = −Σ J e·e over pairs of unit vectors, so a positive J favours parallel spins.", "The model leaves out anisotropy, which can hold a collinear order against a small gain.", "The Curie–Weiss temperature is much rougher than an ordering temperature, and can have the wrong sign where couplings compete.", "A coupling's neighbours are the number of such pairs that an atom of its first site has, on average.", "The remaining notes are on the crystal's structure and ground state.", "r²SCAN puts the magnetic metals Cr, Fe and Co too low in energy beside many of their compounds, so one that has been made can seem unstable, most of all where that element is among its competing phases.", "r²SCAN can give a metal moments that are too large, or that the real one lacks, and can choose the wrong order."], "caution": "Some of these results are doubtful; see the notes after them.", "structure": {"cell": {"a": 10.136}, "sites": [["La", "24g", 0, 0.19, 0.3077], ["Co", "12e", 0.1118, 0, 0.5], ["Ga", "2a", 0, 0, 0]], "relaxed_in": "r²SCAN", "starting_structure": "a calculated one from the Alexandria database"}, "values": {"curie_temperature_K": null, "mean_field_temperature_K": null, "curie_weiss_temperature_K": 197, "model_keeps_the_order": false, "magnon_bandwidth_meV": null, "mean_spins_by_hirshfeld_partitioning_μB": {"Co": 0.84}, "chief_couplings": [{"pair": "Co–Co", "distance_Å": 2.27, "neighbours": 1, "spins": "parallel", "J_meV": 80.4}, {"pair": "Co–Co", "distance_Å": 4.09, "neighbours": 4, "spins": "67% opposed", "J_meV": -2.8}, {"pair": "Co–Co", "distance_Å": 6.3, "neighbours": 4, "spins": "67% opposed", "J_meV": 2.8}, {"pair": "Co–Co", "distance_Å": 6.52, "neighbours": 8, "spins": "67% opposed", "J_meV": -2.5}, {"pair": "Co–Co", "distance_Å": 8.09, "neighbours": 8, "spins": "67% opposed", "J_meV": -0.7}, {"pair": "Co–Co", "distance_Å": 10.14, "neighbours": 0.667, "spins": "parallel", "J_meV": -2.6}, {"pair": "Co–Co", "distance_Å": 10.14, "neighbours": 1.33, "spins": "parallel", "J_meV": -1.7}, {"pair": "Co–Co", "distance_Å": 10.14, "neighbours": 4, "spins": "parallel", "J_meV": -0.5}]}, "ground_state": {"method": "r²SCAN", "program": "dft", "energy_above_hull_meV_per_atom": 75, "magnetic_order": "ferrimagnetic", "kind_of_order_is_decided_in_this_method": false}, "notes_on_the_results": {"notes": ["In this calculation it is a metal. The moment on La (0.17 μB) counts as induced, and not as a spin. Induced moments are by Hirshfeld's partitioning. The spins of Co are given the atoms' own moments, by Hirshfeld's partitioning, since the DFT code's figure for the moment that turns with each is much smaller, or of the other sign. The magnons depend on that choice, and are rough.", "All of one atom's couplings add up to: Co +85.4 meV. In such a sum each counts as positive where it favours this order. The model fades them out between 12 and 24 Å, and each sum is of the faded ones, though the chief couplings are given whole. Pairs that the crystal's symmetry relates have different couplings in this order, which no Heisenberg model on a rigid lattice would give. The couplings are therefore averaged, and then add up to: Co +83.2 meV. In the model, parallel spins lie 16 meV per spin above this order, with the structure held.", "Cooled in UppASD, the model ends in a spiral or canted state, 6.5 meV per spin below this order. That gain is 13.5% of the cooled state's energy. In that state the Co–Co pairs at 6.52 Å that are opposed in this order have a mean cosine of 0.00, and the Co–Co pairs at 10.14 Å that are parallel in this order have a mean cosine of −1.00. That is for the averaged couplings. With those that were calculated, a small turn lowers this order's energy markedly, so a canted state or another order may lie lower.", "In a classical Monte Carlo (UppASD) the cooled state orders at 70 K, against 372 K in mean field. Since that state isn't the collinear order that was calculated, neither of its temperatures is given as a value. Couplings from small turns may not hold so far from the calculated order, so they suggest only that turning some spins would lower it. Moments this small change their size as they turn, which the model leaves out, so the temperatures may be wrong by a factor of two or more. In a ferrimagnet the Curie–Weiss temperature describes only the susceptibility far above the transition, and says little about the transition itself.", "The response is on a k-mesh of 216 points, with a smearing of 0.1 eV.", "A metal's distant couplings converge slowly. In our test on 142 metals of up to 16 atoms, by the force theorem, a k-mesh 1.5 times as fine, with the couplings faded out by 36 Å, changed the mean-field temperature by a median 1%. It changed those stiffnesses and magnon speeds that we would give as values by a median 3%, and one in ten by over 14%, and it reversed the order's stability against small turns in 9 of the metals.", "The remaining notes are on the crystal's structure and ground state.", "The magnetic order is undecided, since the lowest states are too close to rank with confidence.", "A non-collinear magnetic order, of which none was calculated, is likely to be lower."]}, "run_times": {"this_property": ["r²SCAN single point (19 atoms, 3×3×3 k-mesh, spin-polarised, light settings): 22 s on 4 vCPUs (AMD EPYC).", "r²SCAN single point with exchange couplings (19 atoms, 6×6×6 k-mesh, spin-polarised): 24 min on 16 vCPUs (Intel Xeon).", "UppASD, classical Heisenberg Monte Carlo temperature scan with the model's ground state (6 spins and 1,983 couplings per cell, supercells of some thousands of spins): 7.8 min on 2 vCPUs (Intel Xeon).", "Together these used 6.8 vCPU-hours."]}}